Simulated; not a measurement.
{"formula": "Mg3Au4Ge", "space_group": "R-3m", "property": "Bader charges", "method": {"name": "r²SCAN, with Bader's analysis of the density", "program": "our DFT code", "known_error": "In our tests on over 100 crystals, our DFT code's and VASP's mean charges of an element differed by 0.01 e in the median, and by about 0.3 e at most, in perchlorates, where our DFT code's match a calculation with all the electrons."}, "notes": ["Sites are numbered by element in the order of the structure's list, and are given only where an element's atoms differ by 0.05 e or more.", "A Bader charge is not an oxidation state: in a salt it's usually smaller, and in an alloy it also counts how the atoms share the space.", "Our own script averages the atoms' charges, and gives any maximum of the density on a bond between two like atoms of a non-metal or metalloid to those atoms.", "Electrons between the atoms, as in an electride, count as an atom's unless the density has a maximum there.", "The values leave out spin–orbit coupling."], "values": {"mean_charges_e": {"Mg": 1.63, "Au": -1.27, "Ge": 0.17}, "charges_of_unlike_sites_e": {"Au1": -1.17, "Au2": -1.37}, "mean_basin_volumes_Å3": {"Mg": 5.7, "Au": 26.7, "Ge": 17.4}}, "structure": {"cell": {"a": 4.611, "c": 22.996}, "sites": [["Mg", "3a", 0, 0, 0], ["Mg", "6c", 0, 0, 0.2496], ["Au", "6c", 0, 0, 0.122], ["Au", "6c", 0, 0, 0.3716], ["Ge", "3b", 0, 0, 0.5]], "relaxed_in": "r²SCAN", "starting_structure": "a calculated one from the Alexandria database"}, "ground_state": {"method": "r²SCAN", "program": "our DFT code", "energy_above_hull_meV_per_atom": 85, "magnetic_order": "none"}, "run_times": {"this_property": ["Our DFT code, r²SCAN single point with Bader charges (8 atoms, 784 k-points): 23 s on 4 vCPUs (AMD EPYC)."]}}